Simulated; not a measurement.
{"formula": "Al2O3", "space_group": "Pnnm", "property": "effective masses", "method": {"name": "r²SCAN without spin–orbit coupling or phonons, as the bare bands' conductivity masses, averaged over each edge's carriers at 300 K", "program": "The DFT code and BoltzTraP2 26.3.1", "known_error": "In our tests against HSE06 with spin–orbit coupling, r²SCAN's mean masses were 8% off for the electrons of 12 semiconductors and 13% off for the holes of nine, which were mostly too light."}, "notes": ["A carrier's mass is the harmonic mean over directions.", "The distance to the next band is the least at one k-point, among the states within 0.1 eV of the edge.", "Values are capped at 50 mₑ. A heavier mass is only rough, and the interpolation's noise can make it far too light.", "The remaining notes are on the crystal's structure and ground state.", "The gap in r²SCAN is typically 20 to 30% too narrow, by our tests."], "caution": "The crystal's structure or ground state is in some doubt; see the notes after the results.", "structure": {"cell": {"a": 4.629, "b": 9.611, "c": 2.996}, "sites": [["Al", "4g", -0.0846, 0.1692, 0], ["O", "2a", 0, 0, 0], ["O", "4g", 0.2332, 0.2773, 0]], "relaxed_in": "r²SCAN", "starting_structure": "a calculated one from the Materials Project"}, "values": {"electron_mass_mₑ": 0.46, "electron_masses_by_direction_mₑ": {"along c": 0.43, "along a": 0.46, "along b": 0.52}, "electron_density_of_states_mass_mₑ": 0.46, "effective_density_of_conduction_states_at_300_K_per_cm3": 7.8e+18, "conduction_bottom_at": "Γ", "distance_to_the_next_conduction_band_eV": 1.49, "hole_mass_mₑ": 2.4, "hole_masses_by_direction_mₑ": {"along c": 0.81, "along b": 39, "along a": "over 50"}, "hole_density_of_states_mass_mₑ": 9.9, "effective_density_of_valence_states_at_300_K_per_cm3": 7.8e+20, "valence_top_at": "Γ", "distance_to_the_next_valence_band_eV": 0.0}, "ground_state": {"method": "r²SCAN", "program": "dft", "energy_above_hull_meV_per_atom": 134, "magnetic_order": "none"}, "notes_on_the_results": {"notes": ["Holes, whose edge lies at Γ: 0.81 mₑ along c, 38.9 along b and 170 along a, with a harmonic mean of 2.36. Their density-of-states mass, with all bands and valleys, is 9.89 mₑ. At the edge's own wavevector, the next band lies 0.06 eV lower. Among the states within 0.1 eV of the edge, that vertical distance falls to zero.", "The remaining notes are on the crystal's structure and ground state.", "The crystal's relaxation moved far from the starting structure.", "The crystal lies 134 meV per atom above another structure of this formula, a measured one (COD 2300448) in space group R-3c."]}, "run_times": {"this_property": ["r²SCAN single point with band energies, 3 runs (10 atoms, 64 k-points): from 4 s (bands at 29 k-points) to 6 s (bands at 78 k-points) on 4 vCPUs (AMD EPYC), summing to 15 s.", "r²SCAN single point with band energies, 3 runs (10 atoms, 64 k-points): from 3 s (bands at 246 k-points) to 5 s (bands at 320 k-points) on 16 vCPUs (AMD EPYC), summing to 12 s.", "BoltzTraP2, band interpolation and Boltzmann transport (10 atoms, 3 bands, 477 irreducible k-points): 35 s on 4 vCPUs (Intel Xeon).", "Together these used 6.5 vCPU-minutes."]}}